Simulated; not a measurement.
{"formula": "Ba6RhPd", "space_group": "P-31c", "property": "relaxed structure and formation energy", "method": {"name": "r²SCAN", "program": "dft", "known_error": "On alloys and other crystals with few anions or none in our tests, it missed measured formation enthalpies by 0.05 eV per atom and volumes by 1.5% on average. Its competing phases and elements may have used any of our builds. Put on one zero, their energies agreed within 0.13 meV per atom in nine of ten, but about one magnetic run in fifty ended in another state."}, "notes": ["A learned potential took the relaxation's first steps, and DFT finished it. No distortion of lower symmetry was looked for, except any that an order of spins or orbitals brings, so the crystal may be unstable against one.", "The hull is built from a list of measured and predicted phases of these elements, in the same method. Most of those were relaxed by a learned potential and then loosely by DFT, which in a few left the potential's cell as it was.", "In our tests the cohesive energies of 22 transition metals missed by 0.4 eV per atom on average, and a compound carries its elements' errors in proportion.", "The states at the Fermi level are averaged over about 0.1 eV.", "The formation energy is relative to bcc Ba, fcc Rh and fcc Pd (ferromagnetic in r²SCAN, unlike the real metal; the moments lower that metal by about 10 meV per Pd atom).", "r²SCAN can give a metal moments that are too large, or that the real one lacks, and can choose the wrong order."], "caution": "Some of these results are doubtful; see the notes after them.", "values": {"formation_energy_eV_per_atom": -0.274, "energy_above_hull_meV_per_atom": 20, "cohesive_energy_eV_per_atom": 2.99, "band_gap_eV": 0.0, "states_at_fermi_level_per_eV_per_atom": 0.66, "unenhanced_sommerfeld_coefficient_mJ_per_K2_per_mol_of_atoms": 1.54, "density_g_per_cm3": 4.4, "volume_Å3_per_atom": 48.72, "magnetic_order": "ferromagnetic", "kind_of_order_is_decided_in_this_method": false, "net_moment_μB_per_formula_unit": 0.49, "dimensions_of_bonding": 3, "is_polar": false, "nearest_neighbours_Å": {"Ba–Rh": 3.09, "Ba–Pd": 3.21}, "neighbours": {"Ba": "1 Rh at 3.09 Å and 1 Pd at 3.21 Å (Rh–Ba–Pd 136°)", "Rh": "6 Ba at 3.09 Å [octahedron]", "Pd": "6 Ba at 3.21 Å [octahedron, angles 88 to 95°]"}, "lowest_mixture_of_other_formulas": [{"formula": "Ba4Rh", "space_group": "P3_121", "share_of_atoms": 0.625, "formation_energy_eV_per_atom": -0.199, "structure_is_by_analogy": true}, {"formula": "Ba2Pd", "space_group": "R3m", "share_of_atoms": 0.375, "formation_energy_eV_per_atom": -0.452, "structure_is_from": "OQMD"}], "energy_above_that_mixture_meV_per_atom": 20}, "structure": {"cell": {"a": 7.767, "c": 14.923}, "sites": [["Ba", "12i", 0.0094, 0.3259, 0.1218], ["Rh", "2b", 0, 0, 0], ["Pd", "2c", "1/3", "2/3", 0.25]], "relaxed_in": "r²SCAN", "before_relaxation": {"source": "a calculated one from the Alexandria database", "space_group": "P-31c", "cell": {"a": 7.817, "c": 14.953}, "sites": [["Ba", "12i", 0.0074, 0.3269, 0.1222], ["Rh", "2b", 0, 0, 0], ["Pd", "2c", "1/3", "2/3", 0.25]]}}, "notes_on_the_results": {"notes": ["Another structure of this formula, one from OQMD in space group C2/m, lies 14 meV per atom below the crystal. That structure has a formation energy of −0.289 eV per atom and 49.2 Å³ per atom, and is listed with 8 atoms in its primitive cell. On its own mesh of k-points, that structure's gap is zero in r²SCAN.", "The magnetic order is undecided, since the lowest states are too close to rank with confidence."]}, "run_times": {"relaxation_and_ground_state": ["The learned potential PET-MAD, first guess at the structure, which DFT may not use (16 atoms): 10 s on 4 vCPUs (AMD EPYC).", "r²SCAN single point, 2 runs (16 atoms): 23 s (48 k-points, light settings) and 92 s (18 k-points, spin-polarised) on 4 vCPUs (Intel Xeon).", "r²SCAN single point, 7 runs (spin-polarised, light settings): from 13 s (16 atoms, 48 k-points) to 6.8 min (32 atoms, 50 k-points) on 16 vCPUs, summing to 16 min.", "r²SCAN relaxation, 6 runs (16 atoms): from 31 s (150 k-points, 2 steps) to 3.7 min (150 k-points, spin-polarised, 3 steps) on 16 vCPUs, summing to 7.7 min.", "r²SCAN single point with band energies (16 atoms, 150 k-points, bands at 70 k-points, spin-polarised): 3.6 min on 16 vCPUs (Intel Xeon).", "Together these used 7.4 vCPU-hours."]}}